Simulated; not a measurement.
{"formula": "Sr2MgBiSb", "space_group": "Cmc2_1", "property": "relaxed structure and formation energy", "method": {"name": "r²SCAN+rVV10", "program": "our DFT code", "known_error": "On compounds with a large volume per atom in our tests, it missed measured formation enthalpies by 0.06 eV per atom and volumes by 1.7% on average. Its competing phases and elements may have used one too. Put on one zero, their energies agreed within 0.13 meV per atom in nine of ten, but about one magnetic run in fifty ended in another state."}, "notes": ["A learned potential took the relaxation's first steps, and DFT finished it. No distortion of lower symmetry was looked for, except any that an order of spins or orbitals brings, so the crystal may be unstable against one.", "The values with spin–orbit coupling rest on a further run, with no atom moved. All the others leave it out. In our tests on six compounds, our DFT code and VASP differed by 0.01 eV per atom on average in the coupling's effect on the formation energy.", "The hull is built from a list of measured and predicted phases of these elements, in the same method. Most of those were relaxed by a learned potential and then loosely by DFT, which in a few left the potential's cell as it was.", "Without spin–orbit coupling, which lowers free atoms of Tl, Pb, Bi and Po, the cohesive energy is too high.", "A label such as Sr1 counts that element's sites, in the structure's order.", "Our list of phases has no other structure of this formula, so none was compared.", "Without spin–orbit coupling, the gap in r²SCAN+rVV10 of a compound of Pb, Bi or Po can be far wider than the real one, as it is in PbTe and Bi₂Te₃.", "With spin–orbit coupling a gap in r²SCAN+rVV10 is usually too narrow, so it needn't be nearer the real one than the gap without."], "values": {"formation_energy_eV_per_atom": -1.044, "energy_above_hull_meV_per_atom": 1, "cohesive_energy_eV_per_atom": 3.25, "band_gap_eV": 1.14, "gap_is_direct": false, "least_direct_gap_eV": 1.3, "density_g_per_cm3": 5.08, "volume_Å3_per_atom": 34.64, "magnetic_order": "none", "formation_energy_with_spin_orbit_eV_per_atom": -1.032, "band_gap_with_spin_orbit_eV": 0.75, "least_direct_gap_with_spin_orbit_eV": 0.93, "dimensions_of_bonding": 3, "is_polar": true, "nearest_neighbours_Å": {"Mg–Sb": 2.84, "Mg–Bi": 3.02, "Sr–Sb": 3.26}, "neighbours": {"Sr1": "1 Sb at 3.26 Å, 4 Bi (2 at 3.40 and 2 at 3.41 Å), 4 Mg (2 at 3.52 and 2 at 3.85 Å) and 3 Sr (1 at 4.16 and 2 at 4.17 Å) [1 more Sb at 4.09 Å]", "Sr2": "3 Sb (1 at 3.34 and 2 at 3.35 Å), 2 Bi at 3.48 Å, 3 Mg (1 at 3.84 and 2 at 4.04 Å) and 1 Sr at 4.16 Å", "Mg": "2 Sb at 2.84 Å, 2 Bi at 3.02 and 3.08 Å and 5 Sr (2 at 3.52, 1 at 3.84 and 2 at 3.85 Å)", "Bi": "2 Mg at 3.02 and 3.08 Å (120° apart) and 6 Sr (2 at 3.40, 2 at 3.41 and 2 at 3.48 Å)", "Sb": "2 Mg at 2.84 Å (115° apart) and 4 Sr (1 at 3.26, 1 at 3.34 and 2 at 3.35 Å)"}, "lowest_mixture_of_other_formulas": [{"formula": "Sr2MgBi2", "space_group": "Cmc2_1", "share_of_atoms": 0.5, "formation_energy_eV_per_atom": -0.969, "structure_is_from": "OQMD"}, {"formula": "Sr2MgSb2", "space_group": "Cmc2_1", "share_of_atoms": 0.5, "formation_energy_eV_per_atom": -1.123, "structure_is_from": "OQMD"}], "energy_above_that_mixture_meV_per_atom": 1}, "structure": {"cell": {"a": 4.802, "b": 17.878, "c": 8.069}, "sites": [["Sr", "4a", 0, 0.0297, 0], ["Sr", "4a", 0, 0.2056, 0.3367], ["Mg", "4a", 0, 0.4046, 0.1571], ["Bi", "4a", 0, 0.4336, 0.7879], ["Sb", "4a", 0, 0.1708, 0.7431]], "relaxed_in": "r²SCAN+rVV10", "before_relaxation": {"source": "a calculated one from the Open Quantum Materials Database", "space_group": "Cmc2_1", "cell": {"a": 4.822, "b": 17.972, "c": 8.116}, "sites": [["Sr", "4a", 0, 0.0296, 0], ["Sr", "4a", 0, 0.2056, 0.3386], ["Mg", "4a", 0, 0.4043, 0.1592], ["Bi", "4a", 0, 0.4331, 0.7882], ["Sb", "4a", 0, 0.1718, 0.7456]]}}, "notes_on_the_results": {"notes": ["The formation energy is relative to fcc Sr (ferromagnetic in r²SCAN+rVV10, unlike the real metal; the moments lower it by about 8 meV per atom), hcp Mg, rhombohedral Bi and rhombohedral Sb.", "The relaxed crystal is itself among the listed phases, one from OQMD.", "No moments survive from a start with parallel spins.", "The band gap is indirect, from a point near k = (0.03, 0.13, 0) to the zone-boundary point k = (0, 1, 0). The least direct gap lies at the zone-boundary point k = (0, 1, 0). Here k is in the reciprocal axes of the conventional cell."]}, "run_times": {"relaxation_and_ground_state": ["The learned potential PET-MAD, first guess at the structure, which DFT may not use (10 atoms): 14 s on 4 vCPUs (AMD EPYC).", "Our DFT code, r²SCAN+rVV10 single point, 3 runs (10 atoms): from 10 s (24 k-points) to 17 s (144 k-points) on 4 vCPUs (AMD EPYC), summing to 44 s.", "Our DFT code, r²SCAN+rVV10 relaxation (10 atoms, 36 k-points, 6 steps): 19 s on 4 vCPUs (AMD EPYC).", "Our DFT code, r²SCAN+rVV10 single point with band energies (10 atoms, 36 k-points, bands at 48 k-points): 14 s on 16 vCPUs (AMD EPYC).", "Our DFT code, r²SCAN+rVV10 single point with band energies, 5 runs (10 atoms, 36 k-points): from 14 s (bands at 7 k-points) to 16 s (bands at 10 k-points) on 4 vCPUs (AMD EPYC), summing to 75 s.", "Our DFT code, r²SCAN+rVV10+SOC single point with band energies, 2 runs (10 atoms, 24 k-points): 19 s (with a search for the band edges over many further k-points) and 20 s (bands at 12 k-points) on 16 vCPUs (AMD EPYC).", "Together these used 24 vCPU-minutes."]}}